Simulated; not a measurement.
{"formula": "Co3Fe4(PO4)6", "space_group": "P-1", "property": "refractive index and optical absorption", "method": {"name": "r²SCAN+U by independent particles, moved to HSE06's gap, without excitons, local fields, phonons or spin–orbit coupling", "program": "dft", "known_error": "We have no test on magnets, and in our tests on 54 other crystals with direct gaps over 1.2 eV, it missed the refractive index measured below the gap by 3% on average."}, "notes": ["In a magnet one shift for all transitions is crude, and those within an ion's own shell, which colour many such crystals, are missing.", "The onsets share the error of HSE06's gap. In our tests on 44 magnetic insulators of 3d metals, HSE06 missed the measured gap, mostly an edge of absorption, by 0.7 eV on average, and was usually too wide.", "The remaining notes are on the crystal's structure and ground state.", "In our tests on oxides, the gap in r²SCAN with a U missed measured ones by 0.5 eV on average, and was about as often too wide as too narrow.", "r²SCAN+U can choose the wrong magnetic order, or give one to a crystal that really has none."], "values": {"refractive_index_at_long_wavelengths": 1.86, "electronic_permittivity": 3.46, "refractive_index_at_589_nm": 1.92, "refractive_index_at_589_nm_by_polarisation": {"at 47° from a": 1.89, "at 15° from b": 1.93, "at 22° from c": 1.95}, "birefringence_at_long_wavelengths": 0.048, "birefringence_at_589_nm": 0.057, "abbe_number": 16, "onset_of_direct_absorption_at_1_per_μm_eV": 3.16, "onset_above_band_gap_eV": 0.41, "onset_of_direct_absorption_at_10_per_μm_eV": 3.75, "direct_absorption_at_589_nm_per_μm": 0, "efficiency_of_an_ideal_solar_cell_0.5_μm_thick_by_direct_absorption_percent": 3.9}, "structure": {"cell": {"a": 6.354, "b": 7.927, "c": 9.314, "alpha": 104.48, "beta": 108.65, "gamma": 101.6}, "sites": [["Co", "1a", 0, 0, 0], ["Co", "2i", 0.2931, 0.8099, 0.2895], ["Fe", "2i", 0.0469, 0.7243, 0.5281], ["Fe", "2i", 0.3827, 0.4515, 0.1144], ["P", "2i", 0.0899, 0.5919, 0.8317], ["P", "2i", 0.2264, 0.1483, 0.7709], ["P", "2i", 0.3927, 0.2253, 0.3681], ["O", "2i", 0.0157, 0.1892, 0.6614], ["O", "2i", 0.0616, 0.5479, 0.6526], ["O", "2i", 0.1095, 0.7847, 0.9152], ["O", "2i", 0.1246, 0.5391, 0.1629], ["O", "2i", 0.2108, 0.9498, 0.7078], ["O", "2i", 0.2267, 0.1979, 0.9438], ["O", "2i", 0.2483, 0.2737, 0.4648], ["O", "2i", 0.2657, 0.0355, 0.2349], ["O", "2i", 0.309, 0.538, 0.9148], ["O", "2i", 0.373, 0.7746, 0.51], ["O", "2i", 0.4475, 0.3657, 0.2888], ["O", "2i", 0.4555, 0.2671, 0.7751]], "relaxed_in": "r²SCAN+U (U = 2.3 eV on Co and 2.5 eV on Fe)", "starting_structure": "a measured one from the Crystallography Open Database"}, "ground_state": {"method": "r²SCAN+U", "program": "dft", "energy_above_hull_meV_per_atom": 0, "magnetic_order": "antiferromagnetic"}, "notes_on_the_results": {"notes": ["Every transition is moved up by 0.80 eV, which makes the least direct gap 2.75 eV, as in HSE06. That is also its band gap, to within 0.02 eV.", "The transition across r²SCAN+U's least direct gap is forbidden or nearly so: its Kane energy 2|p|²/m is under 0.01 eV. No transition at that point up to 3.0 eV higher has a mean Kane energy of 1 eV.", "Direct absorption that is under 1 per μm, but can still matter in a thick piece, begins at the least direct gap of 2.75 eV.", "Some polarisation reaches 1 per μm at 2.92 eV, and each has done so by 3.16 eV. But they don't all reach it at once until 3.32 eV.", "Up to 10 eV, the mean ε₂, smoothed, has peaks of 2.1 at 4.1 eV and 1.9 at 4.9 eV.", "Sunlight (AM1.5G) offers 3.6 mA/cm² above the band gap of 2.75 eV, of which a film 500 nm thick on a mirror, with no reflection at its front, absorbs 1.8. With only the radiative loss of a perfect absorber with that gap, a film's efficiency would be 3.9%."]}, "run_times": {"this_property": ["HSE06 single point with band energies (74 atoms, 8 k-points, bands at 3 k-points, spin-polarised): 2.7 min on 32 vCPUs (AMD EPYC).", "r²SCAN+U single point with independent-particle optics (74 atoms, 48 k-points, 260 empty bands, spin-polarised): 57 min on 32 vCPUs (AMD EPYC).", "r²SCAN+U single point with independent-particle optics (74 atoms, 48 k-points, 1 k-point for the optics, 168 empty bands, spin-polarised): 7.9 min on 16 vCPUs (AMD EPYC).", "Together these used 34 vCPU-hours."]}}